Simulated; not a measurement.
{"formula": "Ga2SnS4", "space_group": "Cccm", "property": "band gap under pressure", "method": {"name": "r²SCAN, from cells of slightly less and more volume with the shape and atoms relaxed, at 0 K", "program": "dft", "known_error": "In our tests of r²SCAN on nine mostly stiff crystals without moments, the gap's dE/d ln V was on average 1.0 eV from the measured one and its dE/dP 7 meV per GPa, though a soft crystal's error per GPa can be many times that."}, "notes": ["The slopes leave out spin–orbit coupling, which can change them.", "The remaining notes are on the crystal's structure and ground state.", "The gap in r²SCAN is typically 20 to 30% too narrow, by our tests."], "caution": "Some of these results are doubtful; see the notes after them.", "values": {"gap_slope_with_pressure_meV_per_GPa": -86.9, "gap_slope_with_log_volume_eV": 3.56, "least_direct_gap_slope_with_log_volume_eV": 1.79, "hydrostatic_bulk_modulus_GPa": 41.0}, "structure": {"cell": {"a": 6.02, "b": 10.292, "c": 10.336}, "sites": [["Sn", "4a", 0, 0, 0.25], ["Ga", "8l", 0.0015, 0.2644, 0], ["S", "8k", 0.25, 0.25, 0.1674], ["S", "8l", 0.2295, 0.9166, 0]], "relaxed_in": "r²SCAN", "starting_structure": "a guess, made by putting other elements into a structure that a learned potential had relaxed, and scaling its cell"}, "ground_state": {"method": "r²SCAN", "program": "dft", "energy_above_hull_meV_per_atom": 49, "band_gap_eV": 2.08, "band_gap_with_spin_orbit_eV": 2.05, "magnetic_order": "none"}, "notes_on_the_results": {"notes": ["With 2% less and more volume (steps of 0.02 in ln V), and the shape and atoms relaxed, the pressure changes by +0.86 and −0.78 GPa, which is a bulk modulus of 41.0 GPa. Each 1% of volume changes a by 0.18%, b by 0.42% and c by 0.40%.", "The r²SCAN gap changes by −74 meV when squeezed and by +69 meV when stretched, so dE/d ln V is 3.56 eV and dE/dP is −86.9 meV per GPa.", "The least direct gap changes by −37 meV when squeezed and by +35 meV when stretched, so its dE/d ln V is 1.79 eV and its dE/dP is −43.7 meV per GPa.", "A small strain leads to a lower energy, so the structure may be unstable, and these results are for it with its symmetry kept."]}, "run_times": {"this_property": ["r²SCAN relaxation in a fixed cell, 6 runs (14 atoms, 120 k-points): from 7 s (1 step) to 16 s (4 steps) on 16 vCPUs (AMD EPYC), summing to 63 s.", "r²SCAN single point with band energies, 3 runs (14 atoms, 32 k-points, bands at 54 k-points): 7 to 8 s each on 16 vCPUs (AMD EPYC), summing to 23 s.", "Together these used 23 vCPU-minutes."]}}